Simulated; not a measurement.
{"formula": "CsPbCl3", "space_group": "Pm-3m", "property": "relaxed structure and ground state", "method": {"name": "optB86b-vdW", "program": "VASP 6.6.1", "in_general": "The crystal is relaxed with density functional theory in VASP, a plane-wave PAW code, using optB86b-vdW, a nonlocal van der Waals functional, with spin. DFT starts from a learned potential's guess (PET-MAD or PET-OMat) where that lies near the starting structure, and from the starting structure too where the guess goes far. A few collinear magnetic orders are tried wherever a moment survives, and the relaxation keeps the starting symmetry unless such an order lowers it. All this is at 0 K, for perfectly ordered crystals, without zero-point energy, spin–orbit coupling or a Hubbard U. VASP gives the energies, forces and stresses, and our own optimiser moves the atoms and the cell, with the stress corrected for the finite cutoff.", "caveats": ["Spin–orbit coupling, which is left out, may narrow this gap. In our tests on 186 insulators with lead, pooled over methods from PBE and r²SCAN to hybrids and G₀W₀, it took 0.3 eV off the gap in the median, and up to 1.4."]}, "structure": {"cell": {"a": 5.644}, "sites": [["Cs", "1a", 0, 0, 0], ["Pb", "1b", 0.5, 0.5, 0.5], ["Cl", "3c", 0, 0.5, 0.5]], "relaxed_in": "optB86b-vdW", "starting_structure": "a calculated one from the Materials Project", "before_relaxation": {"space_group": "Pm-3m", "cell": {"a": 5.68}, "sites": [["Cs", "1a", 0, 0, 0], ["Pb", "1b", 0.5, 0.5, 0.5], ["Cl", "3c", 0, 0.5, 0.5]]}}, "values": {"volume_Å3_per_atom": 35.95, "density_g_per_cm3": 4.12, "formation_energy_eV_per_atom": -1.7, "band_gap_eV": 2.04, "least_direct_gap_eV": 2.04, "magnetic_order": "none"}, "notes_on_the_results": {"notes": ["Relaxed CsPbCl₃: space group Pm-3m, 5 atoms in the primitive cell, 35.95 Å³ per atom, 4.12 g/cm³", "Neighbours: Cs has 12 Cl at 3.99 Å [CsCl₁₂ cuboctahedron]. Pb has 6 Cl at 2.82 Å [PbCl₆ octahedron]. Cl has 2 Pb at 2.82 Å (180° apart) and 4 Cs at 3.99 Å.", "Formation energy: −1.700 eV per atom, from bcc Cs (space group Im-3m), fcc Pb (space group Fm-3m) and Cl₂ molecules.", "Magnetism: no moments survive from a start with parallel spins.", "Band gap (optB86b-vdW): 2.04 eV, direct, at R. Spin–orbit coupling, which is left out, may narrow this gap. In our tests on 186 insulators with lead, pooled over methods from PBE and r²SCAN to hybrids and G₀W₀, it took 0.3 eV off the gap in the median, and up to 1.4."]}, "run_times": {"this_calculation": ["VASP, optB86b-vdW single point (5 atoms, 32 k-points, spin-polarised, light settings): 27 s on 16 vCPUs (Intel Xeon).", "The learned potential PET-OMat, finite-difference Hessian to precondition DFT's relaxation, 2 runs (5 atoms): 7 s each on 4 vCPUs (AMD EPYC).", "VASP, optB86b-vdW relaxation, 2 runs (5 atoms, 3 steps): 45 s (108 k-points) and 86 s (32 k-points) on 16 vCPUs (AMD EPYC).", "VASP, optB86b-vdW single point with band energies (5 atoms, 54 k-points, bands at 48 k-points): 40 s on 16 vCPUs (AMD EPYC).", "Together these used 54 vCPU-minutes."]}}